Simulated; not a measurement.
{"formula": "Tl4ThS4", "space_group": "C2/m", "property": "band gap", "method": {"name": "HSE06, without phonons or spin–orbit coupling, but for the values that name the coupling", "program": "dft", "known_error": "In our tests on 150 semiconductors to which it gave 1 to 4 eV, HSE06 missed the measured gap by 0.3 eV on average, and was up to about 1 eV too narrow in ionic ones."}, "notes": ["HSE06's band edges were sought on its k-mesh, at points where the ground state's bands lie at or near their edges, and where its own levels pointed to a narrower gap. So a place that symmetry doesn't fix is usually taken from those bands, and is only rough.", "The change that spin–orbit coupling makes to the gap is from HSE06 made self-consistent with it.", "In our tests on 16 gaps under 4 eV, HSE06 with the coupling was 0.2 eV narrower than measured on average, and it can be 1 eV narrower in an ionic crystal.", "Coordinates of k are in the reciprocal axes of the conventional cell."], "values": {"band_gap_eV": 2.07, "gap_type": "indirect", "valence_top_at": "Γ", "conduction_bottom_at": "near k = (0.8, 0.44, −0.59)", "least_direct_gap_eV": 2.41, "least_direct_gap_at": "near k = (0.21, 0, −0.2)", "band_gap_with_spin_orbit_eV": 1.93, "least_direct_gap_with_spin_orbit_eV": 2.19}, "structure": {"cell": {"a": 13.733, "b": 4.187, "c": 10.42, "beta": 120.95}, "sites": [["Tl", "4i", 0.1885, 0, 0.7593], ["Tl", "4i", 0.4157, 0, 0.5984], ["Th", "2a", 0, 0, 0], ["S", "4i", 0.1732, 0, 0.2961], ["S", "4i", 0.3916, 0, 0.0572]], "relaxed_in": "r²SCAN+rVV10", "starting_structure": "a calculated one from the Alexandria database"}, "ground_state": {"method": "r²SCAN+rVV10", "program": "dft", "energy_above_hull_meV_per_atom": 0, "band_gap_eV": 1.79, "band_gap_with_spin_orbit_eV": 1.65, "magnetic_order": "none"}, "run_times": {"this_property": ["HSE06 single point with band energies, 2 runs (9 atoms): 13 s (24 k-points, bands at 3 k-points) and 16 s (36 k-points, bands at 8 k-points) on 16 vCPUs (AMD EPYC).", "HSE06+SOC single point with band energies (9 atoms, 24 k-points, bands at 3 k-points): 82 s on 16 vCPUs (AMD EPYC).", "Together these used 30 vCPU-minutes."]}}